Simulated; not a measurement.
{"what": "The least recoil energy that knocks O off a surface, as in sputtering and in the ion step of plasma atomic layer etching", "surface": "Pt(111), with a quarter layer of O in fcc hollows (2×2)", "kick": "It's given to the O atom, along the outward normal.", "series": "Other records change the material, its ending, the modifier, its coverage, the kicked atoms or the angle.", "method": "Born–Oppenheimer molecular dynamics in plane-wave PAW DFT, with r²SCAN in VASP, a cutoff of 400 eV and no dipole correction. It has a shifted 2×2 mesh, Gaussian smearing of 0.2 eV, whose free energy it follows, and the PAW files O and Pt.", "search": "The kicked atoms are given one common velocity, and the rest start still, at 0 K. Velocity Verlet moves them on VASP's forces, with no thermostat and a time step that keeps each move under about 0.1 Å. As bonds stretch, the electrons are solved again from spin-polarised starts, and a lower state is taken. A trial near the threshold then goes back to about where that state became the lower. The energy that it still gains is added to the outward motion of the kicked atoms and their ligands. A trial ends once the leading atom has turned back, or has come clear, with whatever it carries, by 2.5 Å more than the covalent radii's sum and at least 4 Å, or by 0.8 Å less once it's over the whole slab and pulled by under 0.2 eV/Å. One that does neither in 1.6 ps or 700 steps, or that nears the slab's next image, counts as not leaving. One that is clear counts as leaving if it has energy to spare. That is its kinetic energy along the normal, less the binding that remains and the numerical drift of the total energy, of which a hot molecule, or one with atoms that weren't kicked, is charged only its rise's share. The binding comes from the slab and the fragment calculated apart, each neutral and as it stands. Kicks are tried until one that takes it off and one that doesn't lie within 6%. That assumes that a stronger kick never does less, which can fail where the atom runs into others or can take them with it. Where that seemed likely, a weaker kick was tried too.", "limits": "This is one site and one direction, and counts only the first flight. What leaves is taken to be neutral, and the electrons stay in their lowest state that was found. Their total spin is free to change, which a real flight may be too quick for, and would then cost more. There are no vibrations, which would spread the threshold, and no spin–orbit coupling, which would lower it for a heavy open-shell atom. It isn't the ion energy at which sputtering begins, since an ion passes on only part of its energy, and that has to be turned outwards.", "check_against_measurements": "Three thresholds in r²SCAN were checked against electron-beam damage. A threshold's largest part is the energy to free an atom, which was checked by 24 elements' cohesive energies, without zero-point or spin–orbit terms. In r²SCAN those are a mean of 0.36 eV (6%) off, and the differences between elements 0.51 eV (25%), of which 94% have the right sign. The three thresholds meet the marks that were set beforehand, but those differences miss theirs, of 20%, so a comparison between elemental solids is rough. Its bonds to other elements weren't checked.", "slab": "Pt₆₄O₄, over 107 Å². The slab was cut from the bulk crystal, with 4 atomic layers. The lowest 2 are held at the bulk's places. Its lattice is r²SCAN+rVV10's, from our DFT code. Its free atoms were relaxed in r²SCAN in VASP, to a largest force of 0.03 eV/Å.", "threshold_in_r²SCAN": {"eV": 4.31, "between_eV": [4.197, 4.428], "found": "as the middle of those two kicks, to within 2.7%", "the_O_leaves_just_above_it_as": "O", "ratio_to_the_frozen_removal_energy": 1.01}, "the_kicked_atoms": {"about": "In r²SCAN, before the kick. Bonds are judged by distance, up to 1.25 times the covalent radii's sum, but none is counted between a compound's cations, and only one for an H on a non-metal. Bader's charges scatter by about 0.1 e between like atoms.", "kicked_mass_Da": 16.0, "depth_of_the_O_under_the_highest_atom_Å": 0.0, "bonds_to_the_rest_Å": {"O–Pt": [2.02, 2.02, 2.02]}, "Bader_charges_e": {"the_kicked_O": -0.7, "mean_of_the_atoms_that_hold_it": {"Pt": 0.23}}}, "frozen_removal_energy": {"about": "The energy to take the kicked atoms far away with every atom frozen, theirs and the slab's, as single points on the r²SCAN structure. The slab and the free atoms are each neutral, and each the lowest that a few starting spins led to. The other methods start from r²SCAN's electronic states, and only rVV10 has long-range dispersion. Nothing relaxes, so it's more than a desorption energy.", "eV": {"r²SCAN": 4.28, "r²SCAN+rVV10": 4.4, "PBEsol": 5.0, "RPBE": 3.82}, "the_methods": "agree that it costs energy", "spread_eV": 1.18, "spread_%_of_r²SCAN's": 27.5, "moments_in_r²SCAN_μB": {"free O": 2, "the slab that is left": 0.0}}, "trials_in_r²SCAN": [{"kick_eV": 4.197, "outcome": "the O turned back", "after_fs": 231, "steps_calculated": 85, "highest_rise_Å": 2.33, "drift_of_the_total_energy_%_of_the_kick": -1.0}, {"kick_eV": 4.428, "outcome": "O leaves", "after_fs": 74, "steps_calculated": 33, "highest_rise_Å": 2.32, "kinetic_energy_along_the_normal_eV": 0.21, "binding_that_remains_eV": 0.16, "spare_eV": 0.11, "drift_of_the_total_energy_%_of_the_kick": -1.4}, {"kick_eV": 6.292, "outcome": "O leaves", "after_fs": 38, "steps_calculated": 28, "highest_rise_Å": 2.31, "kinetic_energy_along_the_normal_eV": 2.04, "binding_that_remains_eV": 0.14, "spare_eV": 1.99, "drift_of_the_total_energy_%_of_the_kick": -1.4}], "the_slowest_flight_that_left": {"about": "In r²SCAN, after the kick of 4.428 eV. The rise, the kinetic energy and the pull are along the normal, for the centre of mass of the kicked atoms with any ligands that hung on them, less any that have broken away. Their moment is that within the PAW spheres, which hold only part of it.", "columns": ["fs", "rise_Å", "kinetic_energy_eV", "the_cell's_potential_energy_eV", "pull_back_eV_per_Å", "moment_μB"], "rows": [[7.76, 0.53, 3.1, 1.33, 4.0, 0.0], [18.26, 1.05, 1.33, 3.07, 2.47, 1.19], [34.55, 1.56, 0.55, 3.68, 0.69, 1.38], [55.55, 2.02, 0.28, 3.82, 0.49, 1.48]], "hardest_pull_eV_per_Å": 4.18, "at_a_rise_of_Å": 0.71, "as_O_comes_clear": {"angle_from_the_normal_deg": 5, "kinetic_energy_of_its_sideways_motion_eV": 0.0, "kinetic_energy_of_the_slab_eV": 0.28, "largest_move_of_an_atom_of_the_slab_Å": 0.14}}, "least_energy_of_a_particle_that_could_give_the_kick": {"about": "By the kinematics of one elastic head-on collision, from the r²SCAN threshold. They hold only for one direct hit from behind the atom, as by an electron that has crossed a thin foil, and aren't thresholds for a plasma's ions.", "an_ion_eV": {"He": 6.74, "Ne": 4.37, "Ar": 5.28, "Kr": 8.01, "Xe": 11.1}, "an_electron_keV": 30.5}, "tests_of_the_method": {"The frozen removal energy in r²SCAN on a Γ-centred 3×3 mesh": {"eV": 4.24, "difference_eV": -0.04, "difference_%": -0.8}}, "structure": {"about": "In Å, with atoms counted from 0.", "cell": [[11.102, 0.0, 0.0], [-5.551, 9.615, 0.0], [0.0, 0.0, 22.0]], "symbols": ["Pt", "Pt", "Pt", "Pt", "Pt", "Pt", "Pt", "Pt", "Pt", "Pt", "Pt", "Pt", "Pt", "Pt", "Pt", "Pt", "Pt", "Pt", "Pt", "Pt", "Pt", "Pt", "Pt", "Pt", "Pt", "Pt", "Pt", "Pt", "Pt", "Pt", "Pt", "Pt", "Pt", "Pt", "Pt", "Pt", "Pt", "Pt", "Pt", "Pt", "Pt", "Pt", "Pt", "Pt", "Pt", "Pt", "Pt", "Pt", "Pt", "Pt", "Pt", "Pt", "Pt", "Pt", "Pt", "Pt", "Pt", "Pt", "Pt", "Pt", "Pt", "Pt", "Pt", "Pt", "O", "O", "O", "O"], "positions": [[-4.163, 8.814, 2.0], [0.0, 1.602, 2.0], [-1.388, 4.006, 2.0], [-2.776, 6.41, 2.0], [-1.388, 8.814, 2.0], [2.776, 1.602, 2.0], [1.388, 4.006, 2.0], [0.0, 6.41, 2.0], [1.388, 8.814, 2.0], [5.551, 1.602, 2.0], [4.163, 4.006, 2.0], [2.776, 6.41, 2.0], [4.163, 8.814, 2.0], [8.327, 1.602, 2.0], [6.939, 4.006, 2.0], [5.551, 6.41, 2.0], [-2.776, 8.012, 4.266], [1.388, 0.801, 4.266], [0.0, 3.205, 4.266], [-1.388, 5.609, 4.266], [0.0, 8.012, 4.266], [4.163, 0.801, 4.266], [2.776, 3.205, 4.266], [1.388, 5.609, 4.266], [2.776, 8.012, 4.266], [6.939, 0.801, 4.266], [5.551, 3.205, 4.266], [4.163, 5.609, 4.266], [5.551, 8.012, 4.266], [9.715, 0.801, 4.266], [8.327, 3.205, 4.266], [6.939, 5.609, 4.266], [-1.369, 7.202, 6.649], [2.797, -0.007, 6.521], [1.406, 2.394, 6.649], [0.021, 4.801, 6.521], [1.406, 7.198, 6.521], [5.559, -0.004, 6.526], [4.181, 2.39, 6.521], [2.783, 4.804, 6.526], [4.182, 7.201, 6.648], [8.348, -0.007, 6.521], [6.957, 2.394, 6.649], [5.573, 4.801, 6.521], [6.957, 7.198, 6.521], [11.11, -0.004, 6.526], [9.732, 2.39, 6.521], [8.334, 4.804, 6.526], [-0.04, 6.436, 8.9], [-1.377, 8.747, 8.915], [2.735, 1.628, 8.9], [1.398, 3.939, 8.915], [2.841, 6.437, 8.915], [1.405, 8.806, 8.768], [5.616, 1.629, 8.915], [4.18, 3.998, 8.767], [5.511, 6.436, 8.9], [4.174, 8.746, 8.915], [8.286, 1.628, 8.9], [6.95, 3.939, 8.915], [-2.71, 6.437, 8.915], [-4.147, 8.806, 8.768], [0.065, 1.629, 8.915], [-1.371, 3.999, 8.768], [1.399, 5.604, 10.056], [4.174, 0.797, 10.056], [6.95, 5.604, 10.056], [9.725, 0.797, 10.056]], "held_atoms": [0, 1, 2, 3, 4, 5, 6, 7, 8, 9, 10, 11, 12, 13, 14, 15, 16, 17, 18, 19, 20, 21, 22, 23, 24, 25, 26, 27, 28, 29, 30, 31], "kicked_atoms": [64], "direction_of_the_kick": [0, 0, 1], "moves_of_over_0.2_Å_by_the_end_of_the_trial_at_4.428_eV": {"O 64": [0.06, -0.04, 2.32]}}, "run_times": ["r²SCAN relaxation in VASP (68 atoms): 1,677 s on 32 vCPUs (AMD EPYC).", "single point in VASP (r²SCAN), 6 runs (67 to 68 atoms): 318 to 1,884 s each on 32 vCPUs (AMD EPYC, Intel Xeon).", "single points of a free atom or molecule in VASP, in several spin states (r²SCAN) (1 atoms): 37 s on 16 vCPUs (AMD EPYC).", "a leg of a r²SCAN trajectory in VASP, 13 runs (68 atoms): 4,177 to 13,732 s each on 32 vCPUs (AMD EPYC, Intel Xeon).", "single points in VASP (r²SCAN, r²SCAN+rVV10, PBEsol, RPBE), 2 runs (67 to 68 atoms): 692 to 923 s each on 32 vCPUs (AMD EPYC, Intel Xeon).", "single points of a free atom or molecule in VASP, in several spin states (r²SCAN, r²SCAN+rVV10, PBEsol, RPBE) (1 atoms): 45 s on 16 vCPUs (AMD EPYC).", "r²SCAN single point in VASP, with Bader's charges by critic2 (68 atoms): 404 s on 32 vCPUs (Intel Xeon)."]}